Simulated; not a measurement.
{"layers_of": "AlF", "formula": "AlF", "series": "Only the coverage changes.", "face": "Al₃Ti(110)", "about": "Part of a network of reactions for the thermal atomic layer deposition of Al3Ti on itself. The slab was cut from the crystal at rev-vdW-DF2's lattice (a = 3.833, c = 8.610 Å), and is 8.1 Å thick, with its lowest 57% of atoms held and Al outermost. In rev-vdW-DF2 it had the lowest surface energy of 23 endings of 9 low-index faces that aren't polar, each in its smallest cell, at chemical potentials midway between those of the film's equilibria with its two neighbouring solids. In rev-vdW-DF2's tests of this slab with Cl, CO and an adatom, a finer k-mesh than the energies' moved an energy of adsorption by up to 0.03 eV (1.9%), a wider cell (where the site was the same) by 0.007 eV (0.5%), and more held layers by 0.07 eV (4.5%), where the percentages are of those energies' mean size.", "method": "Plane-wave PAW DFT in our DFT code. rev-vdW-DF2 made the structures and vibrations, from starts that learned potentials proposed, and r²SCAN+rVV10, optB88-vdW and RPBE are single points on those structures. optB88-vdW is close kin to rev-vdW-DF2, so their agreement shows little. RPBE has no dispersion, so it binds large fragments too weakly, to the slab and to each other. A star marks what is adsorbed. Energies are electronic, with no zero-point energy unless they say so. PET-MAD ran with D3 dispersion. The slab is Al66Ti18, with its lowest 48 atoms held, in a cell of 1.40 nm² by 25 Å, with a dipole correction. Its k-mesh is 2×2 shifted for structures and 3×3 shifted for energies, which are extrapolated from a Gaussian smearing of 0.2 eV. Each energy had a search for lower electronic states. rev-vdW-DF2's also tested for a magnet, and the other methods have spin only where it found one. Each layer is the lowest that was found with every copy whole and touching the slab, and with no atom of the slab over about 1.8 Å from its site. It has to repeat with the cell, so an order that doesn't fit is missed. Copies may not come within bonding distance, of about 1.25 single bonds, except by metal, Si or B atoms, or as bare P. Nothing here tests a layer against breaking up, or against a compound of the film.", "known_errors": ["Against 9 binding energies of H, O and small molecules on Ru, Rh and Ir, derived from measurements, the mean absolute error was 0.33 eV (29% of the mean size) in rev-vdW-DF2, 0.49 (43%) in r²SCAN+rVV10, 0.33 (29%) in optB88-vdW and 0.29 (25%) in RPBE. In rev-vdW-DF2, all of them were too strong. RPBE's error is mostly that of NH₃ and two alkanes, which it binds too weakly or not at all. In rev-vdW-DF2, 7 differences between them of over 0.2 eV (0.61 on average) were 25% off, and 100% had the right sign. So rev-vdW-DF2 missed our pass mark (0.2 eV and 25%, with differences under 50% off and 85% right in sign). Trends between faces are barely tested. No measured case had a halogen, a precursor or a large ligand, or was on Mo or a compound.", "Against the 7 densest layers seen in vacuum on Ru and Rh, the mean absolute error was 0.10 of a layer (17% of the mean size) in rev-vdW-DF2, 0.14 (23%) in r²SCAN+rVV10, 0.10 (17%) in optB88-vdW and 0.08 (14%) in RPBE. Ours end where one more molecule binds by under 30 kT, partly at assumed temperatures, and Cl's and Br's were 56% and 31% too dense in rev-vdW-DF2, though slow sticking may limit the measured ones. Against 2 measured falls of binding with coverage on Ru, the mean absolute error was 0.18 eV (41% of the mean size) in rev-vdW-DF2, 0.15 (34%) in r²SCAN+rVV10, 0.18 (40%) in optB88-vdW and 0.07 (16%) in RPBE. So rev-vdW-DF2 met our pass mark (20% in the layers, and 0.2 eV and 50% in the falls). No measured case was of a large ligand, or on Mo or a compound.", "For 42 random fragments and faces, a search twice as long from another seed differed by 0.010 eV a copy on average over 216 counts (4% of their mean change with coverage), and 0.24 at worst, where no atom of the slab had moved by over 0.8 Å. Where one had, it was 0.037 eV a copy on average over 69 counts (11% of their mean change with coverage), and 0.23 at worst.", "In 54 random cases with no spin in the narrower cells, VASP's r²SCAN+rVV10 gave the changes in a copy's mean energy with coverage within 0.011 eV of this program's on average (2.4% of their mean size), and 0.05 eV at worst."], "search": "At each count the learned potential PET-MAD began 80 to 128 relaxations, of ordered and random arrangements and of changes to the lowest. Another learned potential also ranked the lowest, with short anneals. DFT relaxed up to 4 of each count, and a lower one may exist.", "reaction": "AlF(g) → AlF*", "how_to_read": "A further copy's energy is the mean for those added since the row before. Structures have z from the clean slab's highest atom. Only the last listed copy vibrates, with everything else still, and it needn't be a typical one.", "clean_face_in_rev-vdW-DF2": {"sides_Å": [[10.84, 0.0], [-2.71, 12.91]], "repeats_of_its_smallest_cell": 6, "work_function_eV": 4.3, "highest_atoms_Å": "Ti 2.71 0.00 -1.28; Ti 8.13 0.00 -1.28; Ti 5.42 4.30 -1.28; Ti 0.00 4.30 -1.28; Ti 2.71 8.61 -1.28; Ti 8.13 8.61 -1.28; Al 5.42 0.00 -1.10; Al 0.00 0.00 -1.10; Al 8.13 4.30 -1.10; Al 2.71 4.30 -1.10; Al 5.42 8.61 -1.10; Al 0.00 8.61 -1.10; Al 4.06 2.15 0.00; Al 9.49 2.15 0.00; Al 6.78 6.46 0.00; Al 1.36 6.46 0.00; Al 4.07 10.76 0.00; Al -1.36 10.76 0.00; Al 6.78 2.15 0.00; Al 1.35 2.15 0.00; Al -1.36 6.46 0.00; Al 4.07 6.46 0.00; Al 6.78 10.76 0.00; Al 1.36 10.76 0.00"}, "layers": [{"copies": 1, "per_nm²": 0.7, "each_further_copy_eV": {"rev-vdW-DF2": -1.86, "r²SCAN+rVV10": -2.32, "optB88-vdW": -1.77, "RPBE": -1.65, "range": "0.67 eV, 35% of their mean size (0.55 eV without RPBE)", "signs": "agree"}, "in_rev-vdW-DF2": {"copies_by_their_bonds": {"Al to 4 Al and 1 Ti": 1}, "bonds_to_the_slab_Å": {"Al–Al": "2.92 to 2.93", "Al–Ti": "2.54"}, "mean_bader_charge_e": -0.21, "work_function_eV": 4.59, "largest_move_of_a_slab_atom_Å": 0.08, "the_last_copy's_wavenumbers_cm-1": "45 78 133 163 202 798", "structure_Å": "Al 8.14 8.61 1.28; F 8.13 8.61 2.95"}}, {"copies": 3, "per_nm²": 2.1, "each_further_copy_eV": {"rev-vdW-DF2": -1.93, "r²SCAN+rVV10": -2.46, "optB88-vdW": -1.85, "RPBE": -1.69, "range": "0.77 eV, 39% of their mean size (0.61 eV without RPBE)", "signs": "agree"}, "mean_of_all_copies_eV": {"rev-vdW-DF2": -1.91, "r²SCAN+rVV10": -2.41, "optB88-vdW": -1.82, "RPBE": -1.68}, "in_rev-vdW-DF2": {"copies_by_their_bonds": {"Al to 2 Al and 1 Ti": 1, "Al to 4 Al and 1 Ti": 1, "Al to 5 Al": 1}, "bonds_to_the_slab_Å": {"Al–Al": "2.72 to 3.11", "Al–Ti": "2.69 to 2.73"}, "to_the_nearest_other_copy_Å": "1.84 to 2.64", "contacts_of_bonding_length_between_copies": {"Al–F": 1, "Al–Al": 2}, "mean_bader_charge_e": -0.11, "work_function_eV": 4.92, "largest_move_of_a_slab_atom_Å": 0.26, "the_last_copy_is_bonded": "Al to 5 Al", "the_last_copy's_wavenumbers_cm-1": "110 174 176 223 350 445", "structure_Å": "Al 2.15 8.61 1.49; F 0.99 8.59 2.69; Al 7.78 8.61 1.42; F 8.59 8.61 2.89; Al 5.15 8.61 1.35; F 3.68 8.62 2.51"}}, {"copies": 6, "per_nm²": 4.3, "each_further_copy_eV": {"rev-vdW-DF2": -1.9, "r²SCAN+rVV10": -2.38, "optB88-vdW": -1.85, "RPBE": -1.58, "range": "0.80 eV, 42% of their mean size (0.53 eV without RPBE)", "signs": "agree"}, "mean_of_all_copies_eV": {"rev-vdW-DF2": -1.91, "r²SCAN+rVV10": -2.4, "optB88-vdW": -1.84, "RPBE": -1.63}, "in_rev-vdW-DF2": {"copies_by_their_bonds": {"Al to 5 Al": 1, "Al to 3 Al and 1 Ti": 1, "Al to 4 Al": 1, "Al to 2 Al and 1 Ti": 1, "Al to 4 Al and 1 Ti": 1, "Al to 1 Al": 1}, "bonds_to_the_slab_Å": {"Al–Al": "2.64 to 3.16", "Al–Ti": "2.66 to 2.80"}, "to_the_nearest_other_copy_Å": "1.82 to 2.70", "contacts_of_bonding_length_between_copies": {"Al–F": 4, "Al–Al": 3}, "mean_bader_charge_e": -0.09, "work_function_eV": 5.2, "largest_move_of_a_slab_atom_Å": 0.24, "the_last_copy_is_bonded": "Al to 1 Al", "the_last_copy's_wavenumbers_cm-1": "95 166 209 225 317 807", "structure_Å": "Al 5.22 8.61 1.43; F 3.60 8.69 2.53; Al 2.17 8.62 1.40; F 0.96 8.06 2.62; Al 2.06 4.50 1.47; F 0.94 5.38 2.61; Al 4.75 4.29 1.45; F 5.65 4.24 2.87; Al 7.91 8.55 1.36; F 9.07 8.45 2.68; Al -0.43 6.80 2.63; F -0.86 6.46 4.20"}}, {"copies": 9, "per_nm²": 6.4, "each_further_copy_eV": {"rev-vdW-DF2": -1.98, "r²SCAN+rVV10": -2.47, "optB88-vdW": -1.93, "RPBE": -1.64, "range": "0.83 eV, 41% of their mean size (0.54 eV without RPBE)", "signs": "agree"}, "mean_of_all_copies_eV": {"rev-vdW-DF2": -1.93, "r²SCAN+rVV10": -2.42, "optB88-vdW": -1.87, "RPBE": -1.63}, "in_rev-vdW-DF2": {"copies_by_their_bonds": {"Al to 3 Al and 1 Ti": 4, "Al to 2 Al and 1 Ti": 2, "Al to 1 Al": 2, "Al to 4 Al and 1 Ti": 1}, "bonds_to_the_slab_Å": {"Al–Al": "2.59 to 3.15", "Al–Ti": "2.55 to 3.29"}, "to_the_nearest_other_copy_Å": "1.83 to 3.16", "contacts_of_bonding_length_between_copies": {"Al–F": 6, "Al–Al": 5}, "mean_bader_charge_e": -0.14, "work_function_eV": 5.23, "largest_move_of_a_slab_atom_Å": 0.24, "the_last_copy_is_bonded": "Al to 1 Al", "the_last_copy's_wavenumbers_cm-1": "100 128 201 319 337 817", "structure_Å": "Al 0.03 4.30 1.27; F 0.64 4.29 2.82; Al 4.71 -0.02 1.44; F 3.14 0.00 2.55; Al 4.70 8.64 1.41; F 3.16 8.63 2.56; Al 7.34 0.00 1.35; F 8.50 0.12 2.76; Al 1.70 8.67 1.47; F 0.45 8.27 2.72; Al 7.33 8.66 1.33; F 8.46 8.46 2.76; Al -1.02 12.77 1.43; F -2.25 13.22 2.69; Al -1.05 7.18 2.69; F -1.11 6.54 4.22; Al -1.01 1.42 2.69; F -1.08 2.04 4.22"}}, {"copies": 12, "per_nm²": 8.6, "each_further_copy_eV": {"rev-vdW-DF2": -1.94, "r²SCAN+rVV10": -2.51, "optB88-vdW": -1.85, "RPBE": -1.48, "range": "1.03 eV, 53% of their mean size (0.66 eV without RPBE)", "signs": "agree"}, "mean_of_all_copies_eV": {"rev-vdW-DF2": -1.93, "r²SCAN+rVV10": -2.44, "optB88-vdW": -1.86, "RPBE": -1.6}, "in_rev-vdW-DF2": {"copies_by_their_bonds": {"Al to 3 Al and 1 Ti": 4, "Al to 2 Al and 1 Ti": 2, "Al to 1 Al": 2, "Al to 3 Al": 1, "Al to 2 Al": 1, "Al to 4 Al and 1 Ti": 1, "Al to 5 Al": 1}, "bonds_to_the_slab_Å": {"Al–Al": "2.58 to 3.16", "Al–Ti": "2.67 to 3.09"}, "to_the_nearest_other_copy_Å": "1.82 to 1.87", "contacts_of_bonding_length_between_copies": {"Al–F": 11, "Al–Al": 11}, "mean_bader_charge_e": -0.12, "work_function_eV": 4.56, "largest_move_of_a_slab_atom_Å": 0.25, "the_last_copy_is_bonded": "Al to 3 Al and 1 Ti", "the_last_copy's_wavenumbers_cm-1": "153 166 185 330 363 502", "structure_Å": "Al 4.90 8.65 1.50; F 3.31 8.41 2.58; Al 8.20 5.25 2.15; F 9.52 3.98 2.43; Al 5.69 4.24 1.39; F 6.93 4.11 2.78; Al 7.56 8.67 1.39; F 8.83 8.60 2.75; Al 0.23 4.52 1.53; F 0.32 5.82 3.01; Al 1.91 8.61 1.45; F 0.60 8.36 2.75; Al 2.84 4.31 1.44; F 4.34 4.38 2.61; Al -0.79 7.20 2.56; F -2.10 6.24 3.58; Al 6.40 12.95 1.39; F 5.22 12.79 2.79; Al 0.88 0.02 1.41; F 2.37 0.04 2.61; Al 3.78 11.65 2.63; F 3.72 10.91 4.13; Al 3.82 0.10 1.48; F 5.11 -0.04 2.75"}}, {"copies": 15, "per_nm²": 10.7, "each_further_copy_eV": {"rev-vdW-DF2": -1.53, "r²SCAN+rVV10": -2.07, "optB88-vdW": -1.5, "RPBE": -1.09, "range": "0.98 eV, 63% of their mean size (0.57 eV without RPBE)", "signs": "agree"}, "mean_of_all_copies_eV": {"rev-vdW-DF2": -1.85, "r²SCAN+rVV10": -2.37, "optB88-vdW": -1.79, "RPBE": -1.49}, "in_rev-vdW-DF2": {"copies_by_their_bonds": {"Al to 2 Al": 4, "Al to 4 Al and 1 Ti": 3, "Al to 2 Al and 1 Ti": 3, "Al to 1 Al": 3, "Al to 4 Al": 1, "Al to 3 Al and 1 Ti": 1}, "bonds_to_the_slab_Å": {"Al–Al": "2.54 to 3.15", "Al–Ti": "2.61 to 3.01"}, "to_the_nearest_other_copy_Å": "1.79 to 1.92", "contacts_of_bonding_length_between_copies": {"Al–Al": 24, "Al–F": 14}, "work_function_eV": 4.46, "largest_move_of_a_slab_atom_Å": 0.35, "the_last_copy_is_bonded": "Al to 1 Al", "the_last_copy's_wavenumbers_cm-1": "155 227 313 332 358 513", "structure_Å": "Al 5.39 1.28 2.15; F 5.16 2.86 3.01; Al 0.17 2.15 2.29; F 0.14 0.60 3.27; Al 5.00 8.46 1.41; F 3.56 8.00 2.57; Al 7.77 8.74 1.27; F 9.05 8.78 2.67; Al 0.54 12.86 1.30; F -0.37 12.37 2.91; Al 7.33 5.88 2.36; F 8.24 4.33 2.55; Al 4.88 4.21 1.67; F 5.76 5.26 2.98; Al -0.92 4.36 1.72; F -0.32 5.59 3.21; Al 2.05 8.67 1.76; F 0.69 7.99 2.84; Al 9.91 7.16 2.60; F 8.27 6.67 3.65; Al 1.72 4.05 1.27; F 3.18 4.47 2.35; Al 2.71 11.56 2.18; F 2.19 10.06 3.07; Al 7.65 0.11 1.35; F 8.52 -0.45 2.87; Al 6.21 10.66 2.81; F 5.26 10.10 4.08; Al 8.79 11.97 2.38; F 7.85 11.02 3.62"}}, {"copies": 18, "per_nm²": 12.9, "each_further_copy_eV": {"rev-vdW-DF2": -0.88, "r²SCAN+rVV10": -1.28, "optB88-vdW": -0.8, "RPBE": -0.65, "range": "0.63 eV, 70% of their mean size (0.48 eV without RPBE)", "signs": "agree"}, "mean_of_all_copies_eV": {"rev-vdW-DF2": -1.69, "r²SCAN+rVV10": -2.19, "optB88-vdW": -1.63, "RPBE": -1.35}, "in_rev-vdW-DF2": {"copies_by_their_bonds": {"Al to 1 Al": 5, "Al to 4 Al and 1 Ti": 4, "Al to 3 Al and 1 Ti": 4, "Al to 2 Al": 3, "Al to 3 Al": 1, "Al to 5 Al": 1}, "bonds_to_the_slab_Å": {"Al–Al": "2.56 to 3.17", "Al–Ti": "2.69 to 2.90"}, "to_the_nearest_other_copy_Å": "1.79 to 2.58", "contacts_of_bonding_length_between_copies": {"Al–Al": 31, "Al–F": 12}, "work_function_eV": 5.9, "largest_move_of_a_slab_atom_Å": 0.49, "the_last_copy_is_bonded": "Al to 2 Al", "the_last_copy's_wavenumbers_cm-1": "139 205 234 330 351 562", "structure_Å": "Al 5.89 4.19 1.43; F 6.10 3.10 2.96; Al 9.30 8.37 1.43; F 8.60 7.48 3.04; Al 3.26 4.36 1.88; F 2.76 5.23 3.54; Al 0.69 4.24 1.25; F -0.02 4.26 2.92; Al 3.78 8.42 1.41; F 2.98 7.82 3.04; Al 9.41 3.02 3.13; F 8.32 2.06 3.96; Al 4.69 1.98 2.98; F 3.74 2.21 4.32; Al 1.67 6.54 2.99; F 0.53 6.85 4.15; Al -0.47 10.59 2.91; F -1.44 10.35 4.23; Al 0.99 8.78 1.30; F 1.12 9.73 2.95; Al 4.91 10.58 2.87; F 4.05 10.33 4.26; Al 5.68 -0.06 1.29; F 5.67 0.47 3.10; Al 6.25 12.99 1.35; F 5.56 12.25 2.91; Al 0.37 0.91 2.23; F 0.00 1.94 3.68; Al 0.00 13.08 1.44; F 0.36 12.19 3.08; Al 5.37 6.45 2.57; F 5.48 6.78 4.20; Al 6.52 8.69 1.32; F 6.54 9.77 2.88; Al 8.17 5.89 2.34; F 8.52 4.63 3.56"}}], "denser_layers": "With 19 copies PET-MAD's relaxations left no such layer: a copy broke up (24 starts); a copy rose out of contact with the slab (8 starts). DFT didn't try that count. So the last row is where the search ended, and a real layer may saturate before or after it.", "unevenness": "In rev-vdW-DF2 these counts lie above patches of a thinner and a denser layer: 6 (0.16 eV a cell). Either the copies gather into islands, or the cell or the search missed a lower arrangement.", "lower_structures": ["In rev-vdW-DF2, with 15 in the cell, a start in which a copy broke up ended 0.27 eV a cell lower, so that layer is at best metastable.", "In rev-vdW-DF2, with 18 in the cell, a start in which a copy broke up ended 1.70 eV a cell lower, so that layer is at best metastable."], "whether_the_methods_agree_on_further_copies": {"margin_eV": 0.05, "on_each_member's_sign": {"agree": 7, "disagree": 0}, "on_each_pair's_order": {"agree": 12, "disagree": 3, "too_close_to_tell": 6}}, "run_times": ["a search for a fragment's layers with the learned potential PET-MAD (132 atoms): 3,655 s on 16 vCPUs (AMD EPYC).", "anneals by molecular dynamics, and relaxations with a learned potential, and not DFT, 7 runs (86 to 120 atoms): 85 to 128 s each on one shared H100.", "relaxations with a learned potential, and not DFT, 7 runs (86 to 120 atoms): 1 to 4 s each on one shared H100.", "rev-vdW-DF2 relaxation of a slab in our DFT code, 30 runs (84 to 120 atoms): 22 to 336 s each on 16 vCPUs (AMD EPYC, Intel Xeon).", "rev-vdW-DF2 single point on a slab in our DFT code, with a search for lower electronic states, 9 runs (84 to 120 atoms): 16 to 311 s each on 16 vCPUs (AMD EPYC, Intel Xeon).", "r²SCAN+rVV10 single point on a slab in our DFT code, with a search for lower electronic states, 8 runs (84 to 120 atoms): 87 to 188 s each on 16 vCPUs (AMD EPYC).", "optB88-vdW single point on a slab in our DFT code, with a search for lower electronic states, 8 runs (84 to 120 atoms): 23 to 67 s each on 16 vCPUs (AMD EPYC).", "RPBE single point on a slab in our DFT code, with a search for lower electronic states, 8 runs (84 to 120 atoms): 21 to 50 s each on 16 vCPUs (AMD EPYC).", "rev-vdW-DF2 force constants of an adsorbate by finite differences in our DFT code, 7 runs (86 to 120 atoms): 166 to 270 s each on 16 vCPUs (AMD EPYC)."]}